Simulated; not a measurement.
{"formula": "Y2RuPt3Al4", "space_group": "P-4m2", "property": "electric field gradients and quadrupole couplings", "method": {"name": "r²SCAN", "program": "dft", "known_error": "These runs use's own PAW data, which differ from the ground state's."}, "notes": ["The gradients are for atoms at rest. Vzz is the tensor's principal value of largest size. A coupling is the size of eQVzz/h, for the isotope's tabulated quadrupole moment Q (Stone, IAEA, INDC(NDS)-0833, 2021). A site's number counts its element's sites in the structure's order.", "Spin–orbit coupling is left out, which can move the gradients at and beside Pt. In our tests it moved some heavy elements' by next to nothing, and Bi's in Bi₂Se₃ by over half.", "At Y, Ru, Al1, Al2 and Al3, a coarser mesh of k-points may change the gradient by up to a quarter, or by 0.04 × 10²¹ V/m² where it is small."], "caution": "Some of these results are doubtful; see the notes after them.", "structure": {"cell": {"a": 4.265, "c": 9.981}, "sites": [["Y", "2g", 0, 0.5, 0.236], ["Ru", "1a", 0, 0, 0], ["Pt", "1b", 0.5, 0.5, 0], ["Pt", "2g", 0, 0.5, 0.633], ["Al", "1c", 0.5, 0.5, 0.5], ["Al", "1d", 0, 0, 0.5], ["Al", "2g", 0, 0.5, 0.8774]], "relaxed_in": "r²SCAN", "starting_structure": "a calculated one from the Alexandria database"}, "values": {"sites": {"Y": {"Vzz_1e21_V_per_m2": 1.51, "asymmetry": 0.46}, "Ru": {"Vzz_1e21_V_per_m2": 8.49, "asymmetry": 0.0, "isotope": "101Ru", "quadrupole_coupling_size_MHz": 94.5, "highest_NQR_line_MHz": 28.3}, "Pt1": {"Vzz_1e21_V_per_m2": 30.2, "asymmetry": 0.0, "Vzz_axis": "along c"}, "Pt2": {"Vzz_1e21_V_per_m2": -2.81, "asymmetry": 0.93, "Vzz_axis": "at right angles to c"}, "Al1": {"Vzz_1e21_V_per_m2": 0.13, "asymmetry": 0.0, "isotope": "27Al", "quadrupole_coupling_size_MHz": 0.45, "highest_NQR_line_MHz": 0.135}, "Al2": {"Vzz_1e21_V_per_m2": 0.1, "asymmetry": 0.0, "isotope": "27Al", "quadrupole_coupling_size_MHz": 0.344, "highest_NQR_line_MHz": 0.103}, "Al3": {"Vzz_1e21_V_per_m2": -0.6, "asymmetry": 0.81, "isotope": "27Al", "quadrupole_coupling_size_MHz": 2.13, "highest_NQR_line_MHz": 0.58}}}, "ground_state": {"method": "r²SCAN", "program": "dft", "energy_above_hull_meV_per_atom": 53, "magnetic_order": "none"}, "notes_on_the_results": {"notes": ["At Pt2, a coarser mesh of k-points changes the gradient by 9%.", "By Löwdin's projections in the DFT code, Pt1's d orbitals hold 9.00 electrons, and dxy + dx²−y² − (dxz + dyz)/2 − dz² is −0.10, with z along the axis of Vzz; Pt2's d orbitals hold 9.08 electrons, and dxy + dx²−y² − (dxz + dyz)/2 − dz² is −0.01, with z along the axis of Vzz. These counts move charge from anions to cations, so they compare only between sites with like neighbours, and to about 0.03 electron. A positive imbalance makes Vzz more positive, but uneven p orbitals, which aren't counted, often outweigh it.", "The gradient at Pt1 and Pt2 is what is left of large parts that cancel.", "We haven't compared a gradient at Pt1 and Pt2 with measurement, so the known error doesn't cover it.", "Where the asymmetry is near 1, Vzz's sign and axis say little."]}, "run_times": {"this_property": ["r²SCAN single point with electric field gradients (10 atoms, 2,250 k-points): 2.3 min on 4 vCPUs (Intel Xeon).", "r²SCAN single point with electric field gradients on a coarser k-mesh as a check (10 atoms, 1,024 k-points): 78 s on 4 vCPUs (Intel Xeon).", "r²SCAN single point (10 atoms, 486 k-points): 32 s on 4 vCPUs (AMD EPYC).", "Together these used 16 vCPU-minutes."]}}